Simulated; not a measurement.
{"formula": "MnFe2AuN", "space_group": "P4/mmm", "property": "orbital make-up of the electronic states", "method": {"name": "r²SCAN, with Löwdin's projections of the states", "program": "our DFT code", "known_error": "In our tests on 61 crystals, our DFT code and VASP agreed within 0.05 eV on a centre and 1 point on a share nine times in ten, but another choice of orbitals often changes a share by 10 to 60% of itself, and typically moves a centre by 0.1 eV, or by 0.3 for an early metal's d and 0.7 for a metal's p."}, "notes": ["Our DFT code projects the states on free atoms' orbitals, made orthogonal by Löwdin's method, and our own script averages over energy, so counts and shares are approximate.", "A shell's centre is the mean energy of the middle 80% of its filled states, over all its element's atoms, and its marks are the means around their 10% and 90% points. Its count includes its share of the bonds, so a formally empty shell has one too.", "What a shell has below the lowest energy that is counted, as in the 2s bands of N, O and F, is left out, so its count can be short.", "Energies are from the Fermi level, and states are counted down to −12 eV. A shell may have gaps between its marks, so its centre is a mean and needn't be a level. Weight in a distant band can pull a mark far out, and the centre too.", "Densities of states are of both spins, and are converged to about 5%, except beside narrow peaks and in dips. Those at the Fermi level are averaged over about 0.1 eV, so beside a steep edge they take in its tail.", "The rest of the states lies in shells that aren't named, such as most elements' outer s, or in no orbital, as between the atoms. Most metals' empty p shells aren't projected on, so their neighbours' counts and shares take in part of that weight.", "These states are calculated without spin–orbit coupling, which would split Au 5d.", "The remaining notes are on the crystal's structure and ground state.", "r²SCAN can give a metal moments that are too large, or that the real one lacks, and can choose the wrong order."], "values": {"filled_shells": {"Mn 3d": {"electrons_per_atom": 5.6, "centre_eV": -2.97, "lower_mark_eV": -5.9, "upper_mark_eV": -1.1}, "Fe 3d": {"electrons_per_atom": 6.6, "centre_eV": -2.88, "lower_mark_eV": -6.0, "upper_mark_eV": -0.6}, "Au 5d": {"electrons_per_atom": 9.7, "centre_eV": -5.23, "lower_mark_eV": -6.3, "upper_mark_eV": -3.2}, "N 2p": {"electrons_per_atom": 4.4, "centre_eV": -6.3, "lower_mark_eV": -8.2, "upper_mark_eV": -2.6}}, "states_at_the_fermi_level_per_eV_per_atom": 0.36, "mean_states_per_eV_per_atom_in_ranges_from_the_fermi_level": {"−1.5 to 0 eV": 0.71, "−0.3 to 0 eV": 0.56, "0 to 0.3 eV": 0.51, "0 to 1.5 eV": 0.64}, "shares_at_the_fermi_level_percent": {"Fe 3d": 66, "Mn 3d": 12, "N 2p": 5, "Au 5d": 4, "the rest": 12}, "states_at_the_fermi_level_per_eV_per_atom_of_its_element": {"Mn 3d": 0.22, "Fe 3d": 0.6, "Au 5d": 0.075, "N 2p": 0.094}}, "structure": {"cell": {"a": 3.85, "c": 4.076}, "sites": [["Mn", "1a", 0, 0, 0], ["Fe", "2e", 0, 0.5, 0.5], ["Au", "1c", 0.5, 0.5, 0], ["N", "1b", 0, 0, 0.5]], "relaxed_in": "r²SCAN", "starting_structure": "a calculated one from the Open Quantum Materials Database"}, "ground_state": {"method": "r²SCAN", "program": "our DFT code", "energy_above_hull_meV_per_atom": 34, "magnetic_order": "ferromagnetic"}, "notes_on_the_results": {"notes": ["Within 1.5 eV of the Fermi level the density of states, per eV and atom and averaged over about 0.1 eV, is highest (1.10) at −1.20 eV. It stays above half of that from −1.78 to −0.88 eV, which reaches beyond those 1.5 eV. Within 1.5 eV of the Fermi level it is lowest (0.36) at the Fermi level."]}, "run_times": {"this_property": ["Our DFT code, r²SCAN single point with density of states (5 atoms, 9×9×9 k-mesh, 4,624-point k-mesh for the density of states, spin-polarised): 19 s on 16 vCPUs (AMD EPYC)."]}}